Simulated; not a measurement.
{"material": "amorphous SiO₂/largely crystalline HfO₂ with an oxide layer of 50% Mg and 50% Ti", "family": "dipole layers between amorphous silica and largely crystalline hafnia", "design": {"dopant": "Mg", "codopant": "Ti", "share": 50}, "added_cations_1e14_per_cm2": {"Mg": 3.63, "Ti": 3.63}, "method": "Learned potentials made this structure. NEP89 quenched the two films, and PET-MAD relaxed them, and then, with every mass set to 25 u, melted the middle of the stack at 5000 K, held it at 3200 K for 4.5 ps, cooled it to 1400 K in 9 ps and then to 100 K, and relaxed it. r²SCAN at 500 eV (PAW, Γ point, dipole correction) then relaxed it for up to 12 steps, towards 0.12 eV/Å. Atoms tagged 0 stayed where the potentials put them, and those tagged 2 moved as one body. The undoped stacks' and crystalline oxides' values were calculated beforehand in the DFT code, with the same PAW files. A threshold shift is the vacuum step of a blank, which is the same stack with a layer of HfO₂, less this stack's.", "check_against_measurements": "This method missed its check: for six elements, differences between mean shifts were 0.32 V off, where 0.25 was allowed and predicting no change gives 0.44. That supports a large change's direction, and not its size. The other quantities are unchecked. Measured with Ti alone, in other stacks: about +0.25 V for 1 nm of its oxide (Maeng et al., Applied Physics Letters 96, 082905, 2010).", "limits": "There is no silicon channel, gate metal or fixed charge, and the layer was put at the interface by hand. The potentials have no explicit long-range electrostatics. PET-MAD's energies favour large dipoles more than r²SCAN's do, so it probably exaggerates differences between layers. The slab's free faces can set its gap. The melt's height is fixed by an assumed volume for each oxide, which the added thickness mostly repeats.", "note": "This is one small glass. Its step scatters from glass to glass by 0.6 to 1.2 V, depending on the layer, so only the mean of many is a prediction. A state's shares are as the DFT code divides it among the atoms, and another division would give other shares.", "zero_of_the_shifts": "The blank only adds HfO₂ to HfO₂, which should shift nothing, yet its vacuum step lies 0.26 ± 0.05 V from that of the stack with no layer, for an unknown cause. So the zero of these shifts is unsure by about that much, and those from the blank were mostly more negative than the measured ones. This layer's mean shift is negative from the blank and positive from the stack with no layer, so the calculation doesn't show which way it moves a threshold.", "threshold_shift_of_all_cells_V": {"mean": -0.203, "standard_error": 0.084, "cells": 128, "mean_from_the_stack_with_no_layer": 0.062}, "r2SCAN": {"vacuum_step_hafnia_less_silica_eV": -1.357, "slab_gap_eV": 3.462, "highest_filled_state_shares": {"O": 0.95, "Si": 0.04, "Hf": 0.0, "Mg": 0.01, "Ti": 0.0}, "lowest_empty_state_shares": {"O": 0.21, "Si": 0.0, "Hf": 0.05, "Mg": 0.0, "Ti": 0.74}, "threshold_shift_V": -0.549, "largest_force_left_eV_per_angstrom": 0.096, "dopants": {"Mg": {"effective_coordination_number": 4.28, "oxygen_bond_angstrom": 2.066, "share_of_its_oxygens_on_Si": 0.36, "share_of_its_oxygens_on_Hf": 0.5}, "Ti": {"effective_coordination_number": 4.42, "oxygen_bond_angstrom": 1.876, "share_of_its_oxygens_on_Si": 0.26, "share_of_its_oxygens_on_Hf": 0.74}}, "Si_O_Si_bridges": 40, "oxygens_on_one_Si": 16, "O_O_bonds": 0}, "structure_from_the_learned_potentials": {"cell_angstrom": [10.5, 10.5, 29.0], "elements": "O O O O O Si O Si O O O O Si O Si O Si O Si O O O O Si O Si Si Si O Si O O O Si O Si Si O Si Si O O Si O O Si O Si O O O O O O O Si Si O O O O Si O O O O O O Si O O Si O Hf O O O O Hf Hf O O Hf O O Hf O O Hf O Hf O O O O O Hf O Hf O O O O O O O Hf O O O Hf Hf Hf O O Hf O Hf Hf O O O Hf Hf Hf O O O O O O Hf Hf Hf O O Hf O O O O O O Hf O Mg O Ti O O O O Mg O Ti Ti Mg Ti Mg O O O O O", "tags": "00010111010101100110000000010110111000000010110111001100010111111011110112222121121122112121222212112222122121122112121222111122211211121111121211111111111111111111", "positions_angstrom": [[1.98, 3.914, 8.192], [7.871, 2.614, 8.31], [5.545, 5.747, 6.814], [4.858, 7.922, 10.539], [4.013, 0.08, 6.234], [10.153, 0.871, 11.402], [5.85, 4.705, 10.901], [1.446, 4.245, 14.355], [9.98, 6.447, 5.432], [9.928, 9.895, 11.937], [4.756, 4.007, 8.582], [5.543, 1.24, 14.58], [0.583, 4.335, 8.922], [6.928, 9.533, 10.253], [3.504, 8.213, 11.379], [0.914, 9.46, 9.172], [7.845, 2.907, 6.695], [1.688, 4.717, 12.831], [1.996, 0.003, 9.762], [8.814, 4.104, 6.174], [8.344, 1.584, 5.86], [6.611, 7.559, 8.491], [1.002, 4.284, 5.778], [5.262, 9.753, 6.85], [1.362, 9.98, 6.658], [8.335, 0.04, 6.382], [10.143, 5.045, 6.273], [6.576, 2.517, 14.379], [5.351, 8.254, 6.226], [8.093, 6.635, 17.01], [9.975, 1.921, 12.621], [2.798, 0.661, 8.486], [0.247, 3.17, 14.631], [3.144, 9.356, 14.358], [4.248, 5.831, 17.248], [9.176, 7.733, 6.071], [5.084, 4.227, 7.012], [10.095, 8.07, 7.367], [2.203, 3.553, 6.604], [0.196, 9.522, 7.723], [6.27, 3.27, 6.444], [4.989, 9.603, 8.437], [9.699, 1.975, 14.223], [9.394, 0.018, 7.637], [8.857, 1.219, 10.392], [4.78, 3.679, 10.176], [2.123, 1.965, 6.299], [2.21, 5.213, 11.351], [9.9, 0.794, 17.806], [5.223, 2.173, 10.436], [6.756, 10.362, 6.721], [8.835, 9.25, 5.453], [7.669, 5.357, 12.741], [4.548, 9.132, 15.191], [10.26, 2.956, 9.094], [2.582, 0.539, 6.886], [6.294, 7.138, 6.944], [2.887, 9.542, 10.684], [7.734, 7.048, 6.263], [7.211, 5.711, 18.012], [8.213, 3.671, 10.758], [7.07, 4.202, 11.815], [6.56, 3.002, 12.812], [1.201, 5.524, 15.365], [1.116, 1.046, 10.674], [10.331, 5.324, 7.875], [3.36, 4.208, 10.838], [0.944, 5.075, 10.319], [8.772, 2.667, 9.633], [2.465, 2.267, 19.78], [3.7, 4.014, 6.196], [5.855, 8.649, 9.459], [4.031, 8.586, 17.87], [1.941, 7.329, 22.04], [5.438, 0.646, 23.568], [0.19, 0.959, 21.741], [5.438, 3.453, 23.506], [9.094, 4.921, 19.762], [8.942, 2.079, 22.035], [7.175, 1.11, 19.077], [1.745, 8.566, 14.716], [1.938, 0.646, 23.563], [5.78, 4.426, 17.261], [3.717, 8.811, 12.901], [5.442, 8.706, 23.514], [5.442, 7.33, 22.044], [5.461, 7.309, 19.909], [9.574, 8.324, 15.341], [3.692, 9.995, 23.139], [1.698, 7.37, 19.911], [0.192, 9.997, 23.137], [7.136, 9.524, 15.321], [3.69, 0.96, 21.748], [8.941, 5.894, 23.565], [5.436, 5.892, 23.568], [7.195, 8.738, 21.563], [3.672, 1.81, 15.752], [0.19, 6.212, 21.746], [0.671, 7.443, 16.137], [8.538, 10.012, 19.607], [1.939, 5.893, 23.561], [3.69, 6.213, 21.745], [1.937, 3.453, 23.5], [7.19, 6.214, 21.752], [7.278, 0.432, 17.211], [3.684, 3.483, 21.55], [0.188, 4.742, 23.13], [1.763, 6.55, 17.627], [0.19, 8.733, 21.56], [9.194, 7.51, 19.856], [0.912, 1.933, 18.41], [3.687, 4.743, 23.132], [5.439, 2.078, 22.039], [5.316, 1.833, 19.909], [0.756, 4.078, 18.181], [7.192, 9.996, 23.144], [7.638, 6.305, 15.508], [1.939, 2.078, 22.032], [8.994, 9.999, 16.505], [1.944, 8.704, 23.509], [8.939, 3.454, 23.504], [0.186, 3.484, 21.547], [0.211, 5.906, 19.14], [7.227, 8.321, 19.521], [10.494, 9.4, 19.479], [0.059, 8.809, 17.574], [7.189, 3.487, 21.553], [7.191, 0.964, 21.754], [8.942, 8.705, 23.517], [5.878, 3.554, 15.443], [2.655, 6.809, 11.444], [7.189, 4.744, 23.136], [2.452, 4.651, 17.094], [3.622, 7.028, 18.922], [8.599, 2.309, 19.955], [8.945, 0.647, 23.565], [5.549, 9.639, 16.983], [1.582, 0.045, 19.289], [9.678, 6.34, 17.318], [5.973, 9.848, 19.088], [1.951, 1.957, 16.827], [3.699, 8.736, 21.558], [9.172, 7.685, 12.868], [8.942, 7.332, 22.045], [2.868, 0.45, 14.509], [10.327, 9.17, 13.708], [5.578, 4.46, 19.508], [7.6, 4.003, 19.651], [6.56, 8.038, 13.115], [7.047, 0.096, 12.662], [7.104, 3.024, 18.099], [4.378, 0.692, 17.254], [3.672, 0.476, 19.378], [2.883, 4.98, 19.279], [3.966, 3.552, 19.607], [7.845, 6.886, 13.701], [6.534, 0.897, 10.95], [6.123, 9.712, 13.906], [8.095, 9.044, 11.779], [2.82, 3.694, 15.102], [7.642, 8.184, 17.472], [8.18, 2.362, 14.687], [4.037, 3.304, 17.581], [9.9, 0.466, 14.864]]}, "structure_after_r2SCAN": {"cell_angstrom": [10.5, 10.5, 29.0], "elements": "O O O O O Si O Si O O O O Si O Si O Si O Si O O O O Si O Si Si Si O Si O O O Si O Si Si O Si Si O O Si O O Si O Si O O O O O O O Si Si O O O O Si O O O O O O Si O O Si O Hf O O O O Hf Hf O O Hf O O Hf O O Hf O Hf O O O O O Hf O Hf O O O O O O O Hf O O O Hf Hf Hf O O Hf O Hf Hf O O O Hf Hf Hf O O O O O O Hf Hf Hf O O Hf O O O O O O Hf O Mg O Ti O O O O Mg O Ti Ti Mg Ti Mg O O O O O", "tags": "00010111010101100110000000010110111000000010110111001100010111111011110112222121121122112121222212112222122121122112121222111122211211121111121211111111111111111111", "positions_angstrom": [[1.98, 3.914, 8.192], [7.871, 2.614, 8.31], [5.545, 5.747, 6.814], [4.894, 7.9, 10.489], [4.013, 0.08, 6.234], [10.204, 0.852, 11.335], [5.901, 4.65, 10.953], [1.784, 4.128, 14.286], [9.98, 6.447, 5.432], [10.017, 9.853, 11.823], [4.756, 4.007, 8.582], [5.959, 1.09, 14.575], [0.583, 4.335, 8.922], [6.973, 9.522, 10.213], [3.578, 8.21, 11.362], [0.914, 9.46, 9.172], [7.845, 2.907, 6.695], [1.794, 4.687, 12.778], [2.02, -0.018, 9.752], [8.814, 4.104, 6.174], [8.344, 1.584, 5.86], [6.611, 7.559, 8.491], [1.002, 4.284, 5.778], [5.262, 9.753, 6.85], [1.362, 9.98, 6.658], [8.335, 0.04, 6.382], [10.143, 5.045, 6.273], [6.936, 2.393, 14.3], [5.351, 8.254, 6.226], [8.605, 6.572, 16.92], [10.116, 1.917, 12.538], [2.798, 0.661, 8.486], [0.63, 3.004, 14.576], [3.476, 9.399, 14.313], [4.769, 5.803, 17.084], [9.176, 7.733, 6.071], [5.084, 4.227, 7.012], [10.095, 8.07, 7.367], [2.203, 3.553, 6.604], [0.196, 9.522, 7.723], [6.27, 3.27, 6.444], [4.989, 9.603, 8.437], [10.014, 1.889, 14.15], [9.394, 0.018, 7.637], [8.867, 1.228, 10.384], [4.832, 3.656, 10.172], [2.123, 1.965, 6.299], [2.276, 5.215, 11.309], [10.425, 0.858, 17.46], [5.297, 2.154, 10.43], [6.756, 10.362, 6.721], [8.835, 9.25, 5.453], [7.735, 5.272, 12.786], [4.892, 9.109, 15.103], [10.26, 2.956, 9.094], [2.582, 0.539, 6.886], [6.294, 7.138, 6.944], [2.883, 9.512, 10.69], [7.734, 7.048, 6.263], [7.76, 5.7, 18.006], [8.301, 3.742, 10.699], [7.168, 4.15, 11.799], [6.827, 2.831, 12.722], [1.569, 5.375, 15.332], [1.16, 1.062, 10.618], [10.331, 5.324, 7.875], [3.414, 4.202, 10.803], [0.988, 5.092, 10.301], [8.785, 2.67, 9.615], [3.018, 2.244, 19.63], [3.7, 4.014, 6.196], [5.876, 8.659, 9.438], [4.558, 8.568, 17.776], [2.546, 7.309, 21.856], [6.044, 0.626, 23.384], [0.796, 0.94, 21.558], [6.043, 3.433, 23.322], [9.634, 4.922, 19.711], [9.547, 2.059, 21.851], [7.767, 1.12, 18.864], [2.138, 8.546, 14.676], [2.544, 0.626, 23.379], [6.325, 4.472, 17.084], [3.954, 8.855, 12.826], [6.048, 8.686, 23.33], [6.047, 7.31, 21.861], [6.037, 7.29, 19.732], [9.977, 8.164, 15.215], [4.297, 9.975, 22.956], [2.272, 7.386, 19.734], [0.798, 9.977, 22.954], [7.52, 9.337, 15.194], [4.296, 0.941, 21.564], [9.547, 5.874, 23.381], [6.042, 5.873, 23.384], [7.8, 8.718, 21.379], [4.193, 1.882, 15.654], [0.796, 6.193, 21.562], [1.128, 7.352, 16.014], [9.15, 9.992, 19.329], [2.545, 5.873, 23.377], [4.296, 6.193, 21.561], [2.542, 3.434, 23.317], [7.796, 6.194, 21.569], [7.768, 0.409, 17.004], [4.29, 3.463, 21.367], [0.794, 4.722, 22.946], [2.276, 6.487, 17.483], [0.796, 8.714, 21.376], [9.779, 7.492, 19.702], [1.326, 1.962, 18.322], [4.292, 4.723, 22.948], [6.045, 2.059, 21.855], [5.916, 1.83, 19.726], [1.222, 4.086, 18.159], [7.797, 9.976, 22.96], [7.961, 6.124, 15.508], [2.545, 2.058, 21.848], [9.468, 9.904, 16.407], [2.549, 8.684, 23.325], [9.545, 3.435, 23.32], [0.791, 3.464, 21.363], [0.745, 5.894, 19.043], [7.774, 8.306, 19.341], [11.079, 9.315, 19.325], [0.581, 8.769, 17.408], [7.794, 3.467, 21.369], [7.796, 0.944, 21.57], [9.548, 8.686, 23.333], [6.156, 3.42, 15.311], [2.719, 6.813, 11.454], [7.794, 4.724, 22.953], [2.897, 4.545, 16.984], [4.182, 6.959, 18.756], [9.228, 2.292, 19.738], [9.551, 0.627, 23.381], [5.981, 9.671, 16.857], [2.067, 0.068, 19.083], [10.177, 6.263, 17.21], [6.558, 9.844, 18.918], [2.469, 2.254, 16.813], [4.305, 8.717, 21.374], [9.343, 7.567, 12.733], [9.547, 7.312, 21.862], [3.251, 0.49, 14.514], [10.499, 9.052, 13.54], [6.123, 4.45, 19.326], [8.154, 4.021, 19.468], [6.769, 7.91, 13.019], [7.28, -0.003, 12.586], [7.671, 3.04, 17.902], [4.783, 0.684, 17.171], [4.149, 0.491, 19.212], [3.422, 4.932, 19.123], [4.531, 3.511, 19.421], [8.066, 6.815, 13.672], [6.634, 0.882, 10.96], [6.432, 9.577, 13.844], [8.226, 8.935, 11.645], [3.249, 3.646, 14.879], [8.218, 8.139, 17.327], [8.521, 2.324, 14.648], [4.625, 3.305, 17.428], [10.204, 0.34, 14.673]]}, "run_times": ["melt and quench of 2 cells with the learned potential PET-MAD, 64 runs (164 atoms): 3,174 to 5,339 s each on 4 vCPUs (AMD EPYC, Intel Xeon).", "r²SCAN relaxation, 128 runs (164 atoms): 105 to 850 s each on 16 vCPUs (AMD EPYC, Intel Xeon).", "HSE06 single point, 4 runs (164 atoms): 424 to 1,184 s each on 16 vCPUs (AMD EPYC, Intel Xeon)."]}